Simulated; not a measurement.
{"formula": "Li2PaNpO6", "space_group": "R-3", "property": "orbital make-up of the electronic states", "method": {"name": "r²SCAN, with Löwdin's projections of the states", "program": "our DFT code", "known_error": "In our tests on 61 crystals, our DFT code and VASP agreed within 0.05 eV on a centre and 1 point on a share nine times in ten, but another choice of orbitals often changes a share by 10 to 60% of itself, and typically moves a centre by 0.1 eV, or by 0.3 for an early metal's d and 0.7 for a metal's p."}, "notes": ["Our DFT code projects the states on free atoms' orbitals, made orthogonal by Löwdin's method, and our own script averages over energy, so counts and shares are approximate.", "A shell's centre is the mean energy of the middle 80% of its filled states, over all its element's atoms, and its marks are the means around their 10% and 90% points. Its count includes its share of the bonds, so a formally empty shell has one too.", "What a shell has below the lowest energy that is counted, as in the 2s bands of N, O and F, is left out, so its count can be short.", "Energies are from the valence-band top, and states are counted down to −12 eV. A shell may have gaps between its marks, so its centre is a mean and needn't be a level. Weight in a distant band can pull a mark far out, and the centre too.", "In reality the 5f states of Pa and Np are much changed by spin–orbit coupling and by correlation, which are left out, so their figures are only a rough guide.", "The shares of the highest filled and the lowest empty state are means over any states that are degenerate with them. Those within 0.3 eV can differ, since a flatter band nearby can outweigh that state.", "The rest of the states lies in shells that aren't named, such as most elements' outer s, or in no orbital, as between the atoms. Most metals' empty p shells aren't projected on, so their neighbours' counts and shares take in part of that weight.", "The d shells of Pa and Np are wide enough to take in part of the neighbours' states, so their weight in the filled states can be too high.", "The remaining notes are on the crystal's structure and ground state.", "Few compounds of Pa have been made, so a missing competing phase is likelier than usual.", "A partly filled 5f shell has several states in r²SCAN, and a calculation can end in one that is up to 0.1 eV per atom above the lowest, with another gap and another ranking of the magnetic orders.", "The ground state's moments on neptunium are the spins alone, without the orbital moments that spin–orbit coupling brings. The real moments on neptunium, and their order, may be quite different, or they may vanish.", "r²SCAN puts the filled 5f levels of neptunium too high and the empty ones too low, so the real gap may be much wider than r²SCAN's, as it was by 1.5 to 2 eV in our tests of three dioxides.", "The ground state's two gaps alone don't show whether spin–orbit coupling has inverted the bands.", "With spin–orbit coupling a gap in r²SCAN is usually too narrow, unless the bands are inverted, so it needn't be nearer the real one than the gap without.", "r²SCAN can choose the wrong magnetic order, or give one to a crystal that really has none."], "caution": "The crystal's structure or ground state is in some doubt; see the notes after the results.", "values": {"filled_shells": {"Pa 6d": {"electrons_per_atom": 1.6, "centre_eV": -4.65, "lower_mark_eV": -5.4, "upper_mark_eV": -3.2}, "Pa 5f": {"electrons_per_atom": 1.5, "centre_eV": -3.35, "lower_mark_eV": -4.5, "upper_mark_eV": -2.2}, "Np 6d": {"electrons_per_atom": 1.5, "centre_eV": -4.65, "lower_mark_eV": -5.4, "upper_mark_eV": -3.2}, "Np 5f": {"electrons_per_atom": 3.6, "centre_eV": -1.88, "lower_mark_eV": -4.1, "upper_mark_eV": -0.2}, "O 2p": {"electrons_per_atom": 4.7, "centre_eV": -3.61, "lower_mark_eV": -5.1, "upper_mark_eV": -2.2}}, "shares_within_0.3_eV_of_the_valence_band_top_percent": {"Np 5f": 82, "O 2p": 13, "Pa 5f": 3, "Pa 6d": 1, "the rest": 1}, "shares_within_0.3_eV_of_the_conduction_band_bottom_percent": {"Np 5f": 79, "O 2p": 9, "Pa 5f": 8, "Pa 6d": 2, "the rest": 2}, "shares_of_the_highest_filled_state_percent": {"Np 5f": 74, "O 2p": 20, "Pa 5f": 3, "the rest": 3}, "shares_of_the_lowest_empty_state_percent": {"Np 5f": 82, "Pa 5f": 12, "O 2p": 4, "the rest": 2}, "other_spins_edge_below_the_valence_band_top_eV": 1.84, "other_spins_edge_above_the_conduction_band_bottom_eV": 0.48, "top_and_bottom_have_opposite_spins": false}, "structure": {"cell": {"a": 5.399, "c": 15.35}, "sites": [["Li", "6c", 0, 0, 0.225], ["Pa", "3a", 0, 0, 0], ["Np", "3b", 0, 0, 0.5], ["O", "18f", 0.0032, 0.3555, 0.7534]], "relaxed_in": "r²SCAN", "starting_structure": "a calculated one from the Alexandria database"}, "ground_state": {"method": "r²SCAN", "program": "our DFT code", "energy_above_hull_meV_per_atom": 68, "magnetic_order": "ferromagnetic", "kind_of_order_is_decided_in_this_method": false}, "notes_on_the_results": {"notes": ["The remaining notes are on the crystal's structure and ground state.", "The magnetic order is undecided, since the lowest states are too close to rank with confidence.", "The gap depends on the order: in r²SCAN and on the same k-points, another state, with opposed spins and no net moment, has a gap that is 0.12 eV wider."]}, "run_times": {"this_property": ["Our DFT code, r²SCAN single point with density of states (10 atoms, 7×7×7 k-mesh, 13×13×13 k-mesh for the density of states, spin-polarised): 52 s on 16 vCPUs (Intel Xeon)."]}}